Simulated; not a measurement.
{"formula": "Li3DyBi2S6", "space_group": "C2/m", "property": "effective masses", "method": {"name": "r²SCAN without spin–orbit coupling or phonons, as the bare bands' conductivity masses, averaged over each edge's carriers at 300 K", "program": "Our DFT code and BoltzTraP2 26.3.1", "known_error": "Without spin–orbit coupling, masses in compounds of Tl, Pb, Bi, Po or At can be far off, and in our tests on two lead chalcogenides were about four times the measured ones or more."}, "notes": ["A carrier's mass is the harmonic mean over directions.", "The distance to the next band is the least at one k-point, among the states within 0.1 eV of the edge.", "Spin–orbit coupling on its heavy atoms can change the masses markedly.", "Real 4f levels, which are left out, can lie within the gap, and then take the place of a band edge.", "Coordinates of k are in the reciprocal axes of the conventional cell.", "The remaining notes are on the crystal's structure and ground state.", "Dy is calculated as trivalent, with its 4f electrons held in the core, so their moment and levels are left out. Its PAW file is pslibrary's, regenerated with an added f projector that was set by agreement with VASP.", "Without spin–orbit coupling, the gap in r²SCAN of a compound of Pb, Bi or Po can be far wider than the real one, as it is in PbTe and Bi₂Te₃.", "With spin–orbit coupling a gap in r²SCAN is usually too narrow, so it needn't be nearer the real one than the gap without.", "The ground state's values with spin–orbit coupling are our DFT code's without it, plus the changes that VASP finds in r²SCAN, since our DFT code can't add it with our PAW files that hold 4f electrons in the core."], "caution": "The crystal's structure or ground state is in some doubt; see the notes after the results.", "structure": {"cell": {"a": 6.846, "b": 11.868, "c": 6.656, "beta": 110.03}, "sites": [["Li", "2a", 0, 0, 0], ["Li", "4g", 0, 0.3246, 0], ["Dy", "2d", 0, 0.5, 0.5], ["Bi", "4h", 0, 0.1657, 0.5], ["S", "4i", 0.2585, 0, 0.7556], ["S", "8j", 0.2488, 0.3372, 0.7573]], "relaxed_in": "r²SCAN", "starting_structure": "a calculated one from the Alexandria database"}, "values": {"electron_mass_mₑ": 0.52, "electron_masses_by_direction_mₑ": {"at 2° from a": 0.34, "along b": 0.38, "at 2° from the normal to the ab plane": 4.6}, "electron_density_of_states_mass_mₑ": 1.0, "effective_density_of_conduction_states_at_300_K_per_cm3": 2.5e+19, "conduction_bottom_at": "Γ", "distance_to_the_next_conduction_band_eV": 0.65, "hole_mass_mₑ": 0.48, "hole_masses_by_direction_mₑ": {"at 10° from a": 0.23, "at 10° from the normal to the ab plane": 0.91, "along b": 1.2}, "hole_density_of_states_mass_mₑ": 0.66, "effective_density_of_valence_states_at_300_K_per_cm3": 1.4e+19, "valence_top_at": "zone-boundary point k = (0, 1, 0)", "distance_to_the_next_valence_band_eV": 0.71}, "ground_state": {"method": "r²SCAN", "program": "our DFT code", "energy_above_hull_meV_per_atom": 2, "magnetic_order_without_4f_moments": "none"}, "notes_on_the_results": {"notes": ["The remaining notes are on the crystal's structure and ground state.", "The ground state's band edges weren't searched for again with spin–orbit coupling, so its gap with that may be too wide."]}, "run_times": {"this_property": ["Our DFT code, r²SCAN single point with band energies, 5 runs (12 atoms, 36 k-points): from 4 s (bands at 76 k-points) to 12 s (bands at 261 k-points) on 16 vCPUs, summing to 41 s.", "Our DFT code, r²SCAN single point with band energies (12 atoms, 36 k-points, bands at 1 k-point): 17 s on 4 vCPUs (Intel Xeon).", "BoltzTraP2, band interpolation and Boltzmann transport (12 atoms, 4 bands, 599 irreducible k-points): 6 s on 4 vCPUs (AMD EPYC).", "Together these used 12 vCPU-minutes."]}}